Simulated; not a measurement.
{"formula": "Ni3Pt5", "space_group": "P4/mmm", "property": "phonon spectrum", "method": {"name": "harmonic phonons by finite displacements in r²SCAN", "program": "The DFT code for the forces and phonopy 4.13 for the interpolation, with our own scripts for the force constants and sums"}, "notes": ["The force constants are from frozen waves at 10 distinct wavevectors, on a superlattice that is at least 10 Å across.", "The electrons are smeared by 0.15 eV, which weakens any anomaly that comes from the Fermi surface.", "The zone's boundary is listed only where a wave doubles the cell.", "The k-points can move a metal's low modes far: in our tests a denser mesh raised one by half in one metal, and made a large imaginary one real in another.", "The spectrum is that of this magnetic state, and weak moments that the real metal lacks could hide an instability.", "The dispersion's lines are in the reciprocal axes of the conventional cell, and run from Γ up to the wave that doubles the primitive cell. A point with * is interpolated, which is least sure for the lowest branches, and can make a real mode imaginary.", "r²SCAN can invent an imaginary mode in a magnetic metal: in our test it gave a stable ferromagnet (hcp Co) a large one, in two programs.", "A negative frequency is an imaginary one.", "The values leave out spin–orbit coupling.", "The remaining notes are on the crystal's structure and ground state.", "r²SCAN can give a metal moments that are too large, or that the real one lacks, and can choose the wrong order."], "caution": "Some of these results are doubtful; see the notes after them.", "values": {"has_imaginary_modes": null, "most_imaginary_frequency_cm-1": null, "most_imaginary_at": null, "highest_frequency_cm-1": null, "optical_frequencies_at_gamma_cm-1": null, "frequencies_at_zone_boundary_cm-1": null, "dispersion_cm-1": null, "density_of_states": null, "mean_frequency_cm-1": null, "zero_point_energy_meV_per_atom": null, "vibrational_entropy_J_per_K_mol_atoms": null, "isochoric_heat_capacity_J_per_K_mol_atoms": null}, "structure": {"cell": {"a": 2.731, "c": 14.679}, "sites": [["Ni", "1a", 0, 0, 0], ["Ni", "2h", 0.5, 0.5, 0.3791], ["Pt", "1b", 0, 0, 0.5], ["Pt", "2g", 0, 0, 0.2606], ["Pt", "2h", 0.5, 0.5, 0.1187]], "relaxed_in": "r²SCAN", "starting_structure": "a calculated one from the Alexandria database"}, "ground_state": {"method": "r²SCAN", "program": "dft", "energy_above_hull_meV_per_atom": 1, "magnetic_order": "ferromagnetic"}, "notes_on_the_results": {"notes": ["Harmonic force constants are symmetric, but those from this crystal's frozen waves depart from that by up to 9.1 eV/Å², where under 0.01 is usual. So the waves' forces are unsound, perhaps because the electrons didn't keep one state as the atoms moved, and they don't show whether the crystal would distort. None of the spectrum's numbers counts as a value.", "The imaginary modes weren't calculated again with more k-points, although too few can make one where the bands are steep.", "There are imaginary modes at 6 of the 10 wavevectors that were calculated. The lowest calculated mode is 369i cm⁻¹ at X. It has 97% of its kinetic energy on Pt, and moves the atoms mostly along c. Pt moves furthest.", "The sums over the modes don't count as values, since they need every mode to be real. With every imaginary mode, which is 6.4% of all, taken as a real one of the same size, the sums over the zone give a mean frequency of 149 cm⁻¹, a zero-point energy of 27.7 meV per atom, and at 298 K an entropy of 36.2 and a heat capacity of 23.8 J/(K·mol of atoms).", "The forces are those of its calculated ferromagnetic order at 0 K."], "on_the_method": {"known_error": "This calculation's forces are unsound, so the errors that the method had in our tests don't apply to it."}}, "run_times": {"this_property": ["r²SCAN single point (8 atoms, 800 k-points, spin-polarised): 47 s on 4 vCPUs (Intel Xeon).", "r²SCAN single point, 50 runs (spin-polarised): from 66 s (8 atoms, 800 k-points) to 84 min (32 atoms, 200 k-points) on 16 vCPUs, summing to 16 h.", "phonopy, phonon spectrum and thermal properties from given force constants (8 atoms): 2 s on 4 vCPUs (AMD EPYC).", "phonopy, phonon density of states from given force constants (8 atoms): 2 s on 4 vCPUs (AMD EPYC).", "phonopy, phonon dispersion from given force constants (8 atoms): 1 s on 4 vCPUs (AMD EPYC).", "Together these used 249 vCPU-hours."]}}